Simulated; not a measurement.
{"conductor": "MoP (WC type)", "space_group": "P-6m2 (187)", "shape": "a free-standing (0001) film with both faces ending in Mo", "atoms_in_the_bare_cut's_repeat": "Mo6P5", "nominal_thickness_nm_at_r²SCAN's_lattice": 1.75, "series": ["The (0001) films of MoP (WC type) with both faces ending in Mo", "Conductors' bare films of about 1.8 nm in thickness"], "about": "The ballistic conductance counts the channels that are open along the current, with the atoms at rest. It's the most that this perfect periodic structure could pass, with ideal contacts, and isn't a resistivity: a real line conducts far less once it's longer than a mean free path, and roughness can scatter its surface's states most.", "method": "Plane-wave PAW DFT in VASP, in r²SCAN, PBEsol, RPBE and PBEsol+SOC, at 450 eV, with the datasets P and Mo_pv, about 15 Å of vacuum and no dipole correction. The structure is r²SCAN's, and in PBEsol and RPBE it's scaled evenly to that method's own bulk volume, without being relaxed again. PBEsol+SOC adds spin–orbit coupling to PBEsol's converged potential, without further self-consistency. The self-consistent run, which gives the work function, has a Gaussian smearing of 0.06 eV, and k-points that span 60 Å or more. In its fixed potential we took the bands and their slopes at 800 k-points in r²SCAN, on a mesh that is 3 times as fine near the Fermi level. Our own script then continued each level linearly across its cell of that mesh, found the chemical potential at 300 K, and averaged the number of open channels over the electrons' energies. The bulk's values are calculated likewise, along the same direction. The nominal thickness is that of a layer that holds the conductor's atoms at the bulk's mean volume for an atom. The excess energy is at 0 K, over as much of the bulk crystal as its atoms make, with the rest as Mo metal. That is a lower bound, as the conductor may form a richer compound before it can stand beside that element. 1 fΩ m² is 10⁻¹⁵ Ω m², and one quantum is 77.5 µS.", "structure_found_by": "It's a flat cut through the crystal. It keeps r²SCAN's bulk lattice along its plane, in the shortest repeat. PBEsol relaxed all its atoms, both as cut and from a shaken start with no symmetry. The shaken one ended no lower, to within 5 meV, so r²SCAN then relaxed the other. Longer repeats and other packings weren't searched, so it needn't be the lowest form, and a real film might reconstruct or break up. r²SCAN's relaxation has 0.1 eV of smearing, and k-points that span 40 Å or more. With those it also tried a start with parallel moments and one with mixed signs. No moment of 0.1 μB stayed that lowers the cell by 3 meV, so the final runs start with no spin.", "tests": "Our sums gave free electrons' exact conductance within 1% in one, two and three dimensions, but they can miscount at a node or a small gap, usually upwards, unless the mesh there is very fine. Several metals' bulk conductances are within about 1% of those that a second code, our DFT code, gave by another method, and CoSi's and CuAl2's within 3%. A finer mesh moved most tested bulks' by at most about 1%. In seven films, of Cu, Ru, Mo, NiAl, MoP, CoSi and NbAs, a cutoff of 600 eV, 5 Å more vacuum, denser k-points or a finer mesh for the bands moved r²SCAN's conductance by at most 1.1%, its excess energy by 0.4% and its work function by 0.03 eV (0.7%). ", "lab_check": "The conductance hasn't been checked against measurements. The work functions missed our check, on 24 clean faces of ten elements, in films of 1.5 nm or more, against Derry, Kern and Worth's recommended values (as arXiv:1902.07811 quotes them). On average r²SCAN's were 0.28 eV (5.9%) off, PBEsol's 0.20 eV (4.2%) and RPBE's 0.41 eV (8.7%), mostly too low, where our mark was 5%. Their changes between faces were 38 to 43% off, against a mark of 35%, though about 89% had the right sign.", "results": {"r²SCAN": {"ballistic_conductance_along": {"[11-20]": {"in_quanta_of_2e2_over_h_per_nm_of_width": 12.2, "per_area_of_the_cross_section_per_fOhm_m2": 0.541, "the_bulk's_per_fOhm_m2": 0.6, "over_the_bulk's": 0.903, "quanta_with_the_chemical_potential_shifted_by_eV": {"-0.2": 14.1, "-0.1": 12.3, "+0.1": 11.7, "+0.2": 12.3}, "conductivity_over_the_bulk's_if_all_states_had_one_lifetime": 0.567}, "[1-100]": {"in_quanta_of_2e2_over_h_per_nm_of_width": 12.4, "per_area_of_the_cross_section_per_fOhm_m2": 0.55, "the_bulk's_per_fOhm_m2": 0.593, "over_the_bulk's": 0.927, "quanta_with_the_chemical_potential_shifted_by_eV": {"-0.2": 14.2, "-0.1": 12.5, "+0.1": 11.9, "+0.2": 12.4}, "conductivity_over_the_bulk's_if_all_states_had_one_lifetime": 0.567}}, "density_of_states_at_the_chemical_potential_per_eV_and_atom_of_the_conductor": 0.469, "the_bulk's_density_of_states": 0.369, "work_function_eV": 4.11, "excess_energy_eV_per_atom": 0.341, "excess_energy_per_nominal_surface_J_m2": 3.31}, "PBEsol": {"lengths_scaled_by": 0.993, "ballistic_conductance_along": {"[11-20]": {"in_quanta_of_2e2_over_h_per_nm_of_width": 13.5, "per_area_of_the_cross_section_per_fOhm_m2": 0.604, "the_bulk's_per_fOhm_m2": 0.628, "over_the_bulk's": 0.962, "quanta_with_the_chemical_potential_shifted_by_eV": {"-0.2": 15.4, "-0.1": 13.8, "+0.1": 12.9, "+0.2": 13.2}, "conductivity_over_the_bulk's_if_all_states_had_one_lifetime": 0.595}, "[1-100]": {"in_quanta_of_2e2_over_h_per_nm_of_width": 13.7, "per_area_of_the_cross_section_per_fOhm_m2": 0.613, "the_bulk's_per_fOhm_m2": 0.62, "over_the_bulk's": 0.989, "quanta_with_the_chemical_potential_shifted_by_eV": {"-0.2": 15.5, "-0.1": 13.9, "+0.1": 13.1, "+0.2": 13.3}, "conductivity_over_the_bulk's_if_all_states_had_one_lifetime": 0.595}}, "density_of_states_at_the_chemical_potential_per_eV_and_atom_of_the_conductor": 0.535, "the_bulk's_density_of_states": 0.384, "work_function_eV": 4.16, "excess_energy_eV_per_atom": 0.353, "excess_energy_per_nominal_surface_J_m2": 3.48}, "RPBE": {"lengths_scaled_by": 1.0061, "ballistic_conductance_along": {"[11-20]": {"in_quanta_of_2e2_over_h_per_nm_of_width": 13.2, "per_area_of_the_cross_section_per_fOhm_m2": 0.58, "the_bulk's_per_fOhm_m2": 0.604, "over_the_bulk's": 0.961, "quanta_with_the_chemical_potential_shifted_by_eV": {"-0.2": 15.1, "-0.1": 13.4, "+0.1": 12.5, "+0.2": 13.0}, "conductivity_over_the_bulk's_if_all_states_had_one_lifetime": 0.603}, "[1-100]": {"in_quanta_of_2e2_over_h_per_nm_of_width": 13.4, "per_area_of_the_cross_section_per_fOhm_m2": 0.589, "the_bulk's_per_fOhm_m2": 0.597, "over_the_bulk's": 0.987, "quanta_with_the_chemical_potential_shifted_by_eV": {"-0.2": 15.2, "-0.1": 13.6, "+0.1": 12.6, "+0.2": 13.1}, "conductivity_over_the_bulk's_if_all_states_had_one_lifetime": 0.603}}, "density_of_states_at_the_chemical_potential_per_eV_and_atom_of_the_conductor": 0.547, "the_bulk's_density_of_states": 0.408, "work_function_eV": 3.92, "excess_energy_eV_per_atom": 0.303, "excess_energy_per_nominal_surface_J_m2": 2.91}, "PBEsol+SOC": {"lengths_scaled_by": 0.993, "ballistic_conductance_along": {"[11-20]": {"in_quanta_of_2e2_over_h_per_nm_of_width": 13.2, "per_area_of_the_cross_section_per_fOhm_m2": 0.59, "the_bulk's_per_fOhm_m2": 0.627, "over_the_bulk's": 0.94, "quanta_with_the_chemical_potential_shifted_by_eV": {"-0.2": 15.3, "-0.1": 13.7, "+0.1": 12.9, "+0.2": 13.2}, "conductivity_over_the_bulk's_if_all_states_had_one_lifetime": 0.581}, "[1-100]": {"in_quanta_of_2e2_over_h_per_nm_of_width": 13.4, "per_area_of_the_cross_section_per_fOhm_m2": 0.598, "the_bulk's_per_fOhm_m2": 0.619, "over_the_bulk's": 0.965, "quanta_with_the_chemical_potential_shifted_by_eV": {"-0.2": 15.4, "-0.1": 13.9, "+0.1": 13.0, "+0.2": 13.3}, "conductivity_over_the_bulk's_if_all_states_had_one_lifetime": 0.581}}, "density_of_states_at_the_chemical_potential_per_eV_and_atom_of_the_conductor": 0.521, "the_bulk's_density_of_states": 0.385}}, "agreement_on_the_conductance_per_area": {"[11-20]": {"range_across_methods_as_percent_of_their_mean": 11, "it_is": "below the bulk's in every method"}, "[1-100]": {"range_across_methods_as_percent_of_their_mean": 11, "it_is": "within 3% of the bulk's in at least one method"}}, "inside_the_film": {"about": "In r²SCAN. The shares of the conductance along [11-20] weigh each state by its projections on the atoms' spheres, which favour d orbitals.", "layers": 11, "spacings_of_the_top_layers_in_the_bulk_and_here_A": [[1.59, 1.392], [1.59, 1.687], [1.59, 1.574]], "percent_of_the_conductance_by_layer_from_the_top": [["Mo", 17.5], ["P", 0.7], ["Mo", 17.9], ["P", 1.0], ["Mo", 12.4], ["P", 1.1], ["Mo", 12.4], ["P", 1.0], ["Mo", 17.9], ["P", 0.7], ["Mo", 17.5]]}, "structure_in_r²SCAN": {"repeat_A": [[3.2359, 0.0, 0.0], [1.618, 2.8024, 0.0]], "currents'_directions": {"[11-20]": [1.0, 0.0, 0.0], "[1-100]": [0.0, -1.0, 0.0]}, "atoms_A": [["Mo", 0.0, 0.0, 7.587], ["P", 1.618, 0.934, 8.98], ["Mo", 0.0, 0.0, 10.667], ["P", 1.618, 0.934, 12.241], ["Mo", 0.0, 0.0, 13.855], ["P", 1.618, 0.934, 15.45], ["Mo", 0.0, 0.0, 17.045], ["P", 1.618, 0.934, 18.659], ["Mo", 0.0, 0.0, 20.233], ["P", 1.618, 0.934, 21.92], ["Mo", 0.0, 0.0, 23.313]]}, "run_times": ["r²SCAN relaxation of a bulk crystal, in VASP, 4 runs (1 to 2 atoms): 13 to 80 s each on 16 vCPUs (AMD EPYC).", "r²SCAN bands of a bulk crystal, in VASP (2 atoms): 307 s on 16 vCPUs (AMD EPYC).", "PBEsol relaxation of a bulk crystal, in VASP, 4 runs (1 to 2 atoms): 6 to 25 s each on 16 vCPUs (AMD EPYC).", "PBEsol bands of a bulk crystal, in VASP (2 atoms): 85 s on 16 vCPUs (Intel Xeon).", "RPBE relaxation of a bulk crystal, in VASP, 4 runs (1 to 2 atoms): 9 to 28 s each on 16 vCPUs (AMD EPYC).", "RPBE bands of a bulk crystal, in VASP (2 atoms): 112 s on 16 vCPUs (AMD EPYC).", "PBEsol bands with spin–orbit coupling of a bulk crystal, in VASP (2 atoms): 344 s on 16 vCPUs (AMD EPYC).", "PBEsol relaxation of a film, in VASP, 2 runs (11 atoms): 150 to 601 s each on 16 vCPUs (AMD EPYC).", "r²SCAN relaxation of a film, in VASP (11 atoms): 551 s on 16 vCPUs (AMD EPYC).", "r²SCAN single point of a film, in VASP, 2 runs (11 atoms): 535 to 606 s each on 16 vCPUs (AMD EPYC).", "r²SCAN bands of a film, in VASP (11 atoms): 3,422 s on 16 vCPUs (AMD EPYC).", "r²SCAN single point of a bulk crystal, in VASP, 2 runs (1 to 2 atoms): 17 to 59 s each on 16 vCPUs (AMD EPYC, Intel Xeon).", "PBEsol bands of a film, in VASP (11 atoms): 1,856 s on 16 vCPUs (Intel Xeon).", "PBEsol single point of a bulk crystal, in VASP, 2 runs (1 to 2 atoms): 12 to 16 s each on 16 vCPUs (AMD EPYC, Intel Xeon).", "RPBE bands of a film, in VASP (11 atoms): 1,826 s on 16 vCPUs (Intel Xeon).", "RPBE single point of a bulk crystal, in VASP, 2 runs (1 to 2 atoms): 9 to 16 s each on 16 vCPUs (AMD EPYC).", "PBEsol bands with spin–orbit coupling of a film, in VASP (11 atoms): 8,290 s on 16 vCPUs (Intel Xeon)."]}